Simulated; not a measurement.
{"formula": "UCoSn", "space_group": "P-62m", "property": "orbital make-up of the electronic states", "method": {"name": "r²SCAN, with Löwdin's projections of the states", "program": "our DFT code", "known_error": "In our tests on 61 crystals, our DFT code and VASP agreed within 0.05 eV on a centre and 1 point on a share nine times in ten, but another choice of orbitals often changes a share by 10 to 60% of itself, and typically moves a centre by 0.1 eV, or by 0.3 for an early metal's d and 0.7 for a metal's p."}, "notes": ["Our DFT code projects the states on free atoms' orbitals, made orthogonal by Löwdin's method, and our own script averages over energy, so counts and shares are approximate.", "A shell's centre is the mean energy of the middle 80% of its filled states, over all its element's atoms, and its marks are the means around their 10% and 90% points. Its count includes its share of the bonds, so a formally empty shell has one too.", "Energies are from the Fermi level, and states are counted down to −12 eV, or −17 for U 6d, Sn 5s and Sn 5p. A shell may have gaps between its marks, so its centre is a mean and needn't be a level. Weight in a distant band can pull a mark far out, and the centre too.", "In reality the 5f states of U are much changed by spin–orbit coupling and by correlation, which are left out, so their figures are only a rough guide.", "Densities of states are of both spins, and are converged to about 5%, except beside narrow peaks and in dips. Those at the Fermi level are averaged over about 0.1 eV, so beside a steep edge they take in its tail.", "The rest of the states lies in shells that aren't named, such as most elements' outer s, or in no orbital, as between the atoms. Most metals' empty p shells aren't projected on, so their neighbours' counts and shares take in part of that weight.", "The d shell of U is wide enough to take in part of the neighbours' states, so its weight in the filled states and at the Fermi level can be too high.", "These states are calculated without spin–orbit coupling, which would split Sn 5p.", "The remaining notes are on the crystal's structure and ground state.", "A partly filled 5f shell has several states in r²SCAN, and a calculation can end in one that is up to 0.1 eV per atom above the lowest, with another gap and another ranking of the magnetic orders. In our tests, r²SCAN's volumes for metals with moments on uranium ran from 4% too small to 7% too large.", "DFT can miss strong correlation in the 5f bands of uranium, so the real states at the Fermi level may be quite different.", "r²SCAN can give a metal moments that are too large, or that the real one lacks, and can choose the wrong order."], "caution": "The crystal's structure or ground state is in some doubt; see the notes after the results.", "values": {"filled_shells": {"U 6d": {"electrons_per_atom": 2.9, "centre_eV": -2.69, "lower_mark_eV": -6.6, "upper_mark_eV": -0.6}, "U 5f": {"electrons_per_atom": 2.9, "centre_eV": -0.78, "lower_mark_eV": -2.1, "upper_mark_eV": -0.2}, "Co 3d": {"electrons_per_atom": 7.9, "centre_eV": -1.88, "lower_mark_eV": -3.1, "upper_mark_eV": -0.7}, "Sn 5s": {"electrons_per_atom": 1.2, "centre_eV": -7.86, "lower_mark_eV": -9.9, "upper_mark_eV": -4.1}, "Sn 5p": {"electrons_per_atom": 2.6, "centre_eV": -3.03, "lower_mark_eV": -5.8, "upper_mark_eV": -0.9}}, "states_at_the_fermi_level_per_eV_per_atom": 0.5, "mean_states_per_eV_per_atom_in_ranges_from_the_fermi_level": {"−1.5 to 0 eV": 1.52, "−0.3 to 0 eV": 0.91, "0 to 0.3 eV": 0.59, "0 to 1.5 eV": 1.51}, "shares_at_the_fermi_level_percent": {"U 5f": 52, "Co 3d": 20, "U 6d": 16, "Sn 5p": 6, "Sn 5s": 1, "the rest": 6}, "states_at_the_fermi_level_per_eV_per_atom_of_its_element": {"U 6d": 0.24, "U 5f": 0.79, "Co 3d": 0.3, "Sn 5s": 0.01, "Sn 5p": 0.092}}, "structure": {"cell": {"a": 7.156, "c": 3.988}, "sites": [["U", "3f", 0.4225, 0, 0], ["Co", "1a", 0, 0, 0], ["Co", "2d", "1/3", "2/3", 0.5], ["Sn", "3g", 0.7522, 0, 0.5]], "relaxed_in": "r²SCAN", "starting_structure": "a calculated one from the Materials Project"}, "ground_state": {"method": "r²SCAN", "program": "our DFT code", "energy_above_hull_meV_per_atom": 0, "magnetic_order": "ferrimagnetic"}, "notes_on_the_results": {"notes": ["Within 1.5 eV of the Fermi level the density of states, per eV and atom and averaged over about 0.1 eV, is highest (2.89) at the upper end of that range. Within 1.5 eV of the Fermi level it is lowest (0.50) at the Fermi level.", "The remaining notes are on the crystal's structure and ground state.", "Learned potentials relaxed some other structures of this formula and put them higher, and DFT didn't calculate them, so one may still be lower.", "The ground state's moments on uranium are the spins alone, without the orbital moments that spin–orbit coupling brings. The real moments on uranium, and their order, may be quite different, and in many such metals they vanish."]}, "run_times": {"this_property": ["Our DFT code, r²SCAN single point with density of states (9 atoms, 324 k-points, 2,057-point k-mesh for the density of states, spin-polarised): 81 s on 16 vCPUs (AMD EPYC)."]}}